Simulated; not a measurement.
{"formula": "Zr6AgIn5", "space_group": "Cmmm", "property": "plasma frequency and Fermi velocity", "method": {"name": "r²SCAN", "program": "The DFT code and BoltzTraP2 26.3.1", "known_error": "In our tests on 28 metals, its plasma frequencies missed the measured ones by 13% in the median and were mostly too high, most of all in the magnets Fe and FeSn, at 1.7 and 2.6 times the measured."}, "notes": ["BoltzTraP2 interpolated the bands from 2423 irreducible k-points. The sums over the Fermi surface are at 300 K, without spin–orbit coupling. The plasma frequency is Drude's, unscreened. All electrons are taken to have one mean free path λ, which isn't calculated. Correlations that make electrons heavier are left out."], "structure": {"cell": {"a": 4.428, "b": 13.326, "c": 8.772}, "sites": [["Zr", "4k", 0, 0, 0.2497], ["Zr", "8n", 0, 0.3334, 0.2472], ["Ag", "2b", 0.5, 0, 0], ["In", "2c", 0.5, 0, 0.5], ["In", "4i", 0, 0.1616, 0], ["In", "4j", 0, 0.1671, 0.5]], "relaxed_in": "r²SCAN", "starting_structure": "a calculated one from the Alexandria database"}, "values": {"plasma_frequency_eV": 3.9, "rms_fermi_velocity_1e5_m_per_s": 4.21, "resistivity_times_mean_free_path_1e-16_ohm_m2": 14.6, "lowest_plasma_frequency_eV": 2.59, "highest_plasma_frequency_eV": 4.54, "resistivity_times_mean_free_path_along_best_axis_1e-16_ohm_m2": 11.1, "resistivity_times_mean_free_path_along_worst_axis_1e-16_ohm_m2": 29.0}, "ground_state": {"method": "r²SCAN", "program": "dft", "energy_above_hull_meV_per_atom": 13, "magnetic_order": "none"}, "notes_on_the_results": {"notes": ["The plasma frequency is 4.54 eV along a, 4.27 along b and 2.59 along c, with a root mean square of 3.90. On their own k-mesh, these sums have 0.71 states per eV and atom at the Fermi level.", "The resistivity times λ is 11.1 × 10⁻¹⁶ Ω m² along a, 12.4 along b and 29.0 along c, with a harmonic mean of 14.6."]}, "run_times": {"this_property": ["r²SCAN single point with band energies, 10 runs (12 atoms, 162 k-points): from 12 s (bands at 66 k-points) to 50 s (bands at 1,212 k-points) on 16 vCPUs (AMD EPYC), summing to 4.6 min.", "BoltzTraP2, band interpolation and Boltzmann transport, 5 runs (12 atoms): from 5 s (10 bands, 66 irreducible k-points) to 42 s (10 bands, 2,423 irreducible k-points) on 4 vCPUs (AMD EPYC), summing to 69 s.", "Together these used 78 vCPU-minutes."]}}